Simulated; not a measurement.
{"molecule": "IF", "what": "The cross section and rate for the ionisation of iodine monofluoride by electrons, with its polarisability, in the gas", "formula": "FI", "about": "Each species is calculated as one molecule in vacuum, in its lowest form found. Molecules are chosen to fill series, and some have never been made.", "series": ["The ions of diatomic halogens, in the gas", "The ions of MF, in the gas", "The ions of IX, in the gas", "The ions of IFₙ, in the gas"], "method": {"structure": "The lowest form found of the neutral, a singlet, from starts that the learned potential OrbMol-v2 proposed. It was relaxed in ωB97X-D3(BJ), in PySCF.", "cross_section": "The binary-encounter-Bethe (BEB) model of Kim and Rudd (Phys. Rev. A 50, 3954), a formula with no fitted constant, on the binding and kinetic energies of Hartree–Fock orbitals from PySCF 2.15.1. Those are in def2-TZVP. The level with the largest share (92%) of the orbital that ωB97X-D3(BJ)'s ion lacks is moved to ωB97M-V's vertical ionisation energy, as is any that lies above that, and the others keep Hartree–Fock's energies, which are often too deep. The rates depend strongly on those levels, so they're rougher than the peak. It's the total over all the ions that a collision gives, but leaves out excitation followed by autoionisation. Orbitals of like energies are listed together. Atoms beyond Ne have that basis uncontracted, and SBKJC core potentials, after Huo and Kim (Chem. Phys. Lett. 319, 576). Ionisation from those cores is left out.", "on_G₀W₀'s_levels": "The same sum, on ωB97X-D3(BJ)'s orbitals in that basis, with their binding energies from PySCF's G₀W₀ (density-fitted, by analytic continuation), and with no level moved. Each estimates a band of the photoelectron spectrum, without spin–orbit coupling, though beyond about 20 eV a real band often breaks up into satellites. Levels that DFT puts deeper than 40 eV only keep DFT's energies, and are marked so. A level's make-up is Löwdin's, in the free atoms' orbitals.", "dipole_and_polarisability": "ωB97M-V without its VV10 term, in PySCF, with all electrons in x2c-TZVPPall and diffuse functions. The polarisability is the electronic part alone, from the dipole in small static fields."}, "checks_against_measurements": ["On 13 measured peak cross sections of main-group molecules (etchants, CO2 and halides of Si, Ga, Ge and Sn), BEB on Hartree–Fock's levels is off by a mean of 1.54 Å² (20.6%), and it misses the limits that were set beforehand (20% in values, 50% in their differences, and 85% of those with the right sign). Its mean signed error is -9.8%, and its largest is 3.71 Å². Its differences between related molecules are 38% off, and 10 of the 11 that are clearly not zero have the right sign. On those 13, BEB on G₀W₀'s levels is off by 22.7%, and misses the limits too. On 7 more (alcohols, oxides of nitrogen and C2H2), which are too few to judge, the two are off by 12.5% and 20.6%, or 16.1% and 19.5% with a rough value for SiMe4.", "The rates, and the cross sections away from the peak, aren't checked.", "On 240 measured photoelectron bands up to 20 eV, of 50 small closed-shell molecules with no metal (matched in order), G₀W₀ is off by a mean of 0.24 eV (1.6%) and at most 1.0 eV, which passes the limit of 3% that was set beforehand. On 58 measured first bands of closed shells, many with heavy atoms, G₀W₀ is off by a mean of 0.15 eV (1.3%) and at most 0.5 eV, which passes the limit of 3% that was set beforehand. Radicals' aren't checked.", "On 16 measured polarisabilities (of hydrides, halides, three metallocenes and OsO4), ωB97M-V is off by a mean of 0.31 Å³ (3.6%), which passes the limit of 6% that was set beforehand, as do its trends. It had no case like this one, so this counts as unchecked."], "vertical_ionisation_energy_eV": {"ωB97M-V": 10.43, "PBE0-D3(BJ)": 10.43, "r²SCAN-D4": 10.35, "B2GP-PLYP-D3(BJ)": 10.4, "CCSD(T)": 10.42}, "Hartree–Fock_orbitals_[binding_eV,kinetic_eV,electrons]": [[10.9, 19.0, 4, "moved to the ionisation energy"], [17.3, 59.6, 2], [18.2, 80.0, 4], [25.1, 23.1, 2], [42.8, 102.3, 2], [715.7, 1013.5, 2]], "BEB_cross_section_Å²": {"12 eV": 0.499, "15 eV": 1.4, "20 eV": 2.62, "30 eV": 4.32, "50 eV": 5.58, "70 eV": 5.78, "100 eV": 5.56, "200 eV": 4.38, "500 eV": 2.58, "1000 eV": 1.57}, "its_peak": {"eV": 69, "Å²": 5.78}, "BEB_rate_coefficient_for_Maxwellian_electrons_m³_per_s": {"kT = 2 eV": {"value": 2.2e-16, "with_the_methods'_highest_and_lowest_ionisation_energies": [2.2e-16, 2.4e-16]}, "kT = 3 eV": {"value": 1.7e-15, "with_the_methods'_highest_and_lowest_ionisation_energies": [1.7e-15, 1.8e-15]}, "kT = 5 eV": {"value": 9.9e-15, "with_the_methods'_highest_and_lowest_ionisation_energies": [9.9e-15, 1e-14]}, "kT = 10 eV": {"value": 4.6e-14, "with_the_methods'_highest_and_lowest_ionisation_energies": [4.6e-14, 4.6e-14]}}, "on_G₀W₀'s_levels": {"G₀W₀_levels_[binding_eV,kinetic_eV,electrons,make-up]": [[10.7, 24.0, 4, "89% I 5p"], [15.7, 75.7, 4, "89% F 2p"], [16.2, 62.8, 2, "66% F 2p, 21% I 5p"], [22.6, 23.0, 2, "83% I 5s"], [36.6, 101.5, 2, "89% F 2s"], [674.0, 1012.9, 2, "100% F 1s", "DFT's"]], "BEB_cross_section_Å²": {"12 eV": 0.337, "15 eV": 1.11, "20 eV": 2.42, "30 eV": 4.23, "50 eV": 5.64, "70 eV": 5.93, "100 eV": 5.76, "200 eV": 4.59, "500 eV": 2.73, "1000 eV": 1.66}, "its_peak": {"eV": 72, "Å²": 5.93}, "BEB_rate_coefficient_for_Maxwellian_electrons_m³_per_s": {"kT = 2 eV": 1.7e-16, "kT = 3 eV": 1.4e-15, "kT = 5 eV": 8.8e-15, "kT = 10 eV": 4.3e-14}, "agreement": "Its first level, at 10.72 eV, is 1% below ωB97M-V's vertical ionisation energy without its spin–orbit shift. Its peak is 3% above that on Hartree–Fock's levels, and its rate at kT = 3 eV is 18% below theirs."}, "in_ωB97M-V": {"dipole_moment_D": 1.89, "mean_polarisability_Å³": 5.11}, "atoms_in_ωB97X-D3(BJ)_Å": "I 0.000 0.000 0.000; F -0.033 -1.770 0.706", "run_times": ["ωB97X-D3(BJ) relaxations of a neutral species, with its vibrations, and its single points in four functionals and with spin–orbit coupling, and its ions at that structure, its Hartree–Fock orbitals and its dipole in small fields, in PySCF (2 atoms): 68 s on 4 vCPUs (AMD EPYC).", "ωB97X-D3(BJ) single points of a neutral and its cation, with the neutral's Hartree–Fock orbitals and G0W0 levels, in PySCF (2 atoms): 11 s on 4 vCPUs (AMD EPYC)."]}